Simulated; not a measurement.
{"formula": "VOF2", "space_group": "P1", "property": "electronic permittivity and Born charges", "method": {"name": "HSE06 perturbation theory, with the ions held, on the structure from r²SCAN+U (U = 1 eV on V), in its magnetic order", "program": "dft", "known_error": "In our tests of HSE06 on 15 magnetic insulators, beside four in which it gave no value or didn't finish, the electronic permittivity was typically 6% from the measured one, and no crystal's mean error was much over 10%, except in two compounds of Eu, whose values were 20 and 51% too high."}, "notes": ["The indices and the reflectance, at normal incidence, hold well below the gap and above the vibrations, and the polarisability is by Clausius and Mossotti's relation. A single permittivity is a mean over directions, and the single index and the reflectance follow from the mean electronic permittivity. The principal indices are listed lowest first, and the birefringence is their spread.", "Tensors have x along a and y in the plane of a and b, and a Born tensor is that of the atom at its site's listed position, with a row for each direction of the field. An element's sites are numbered in the structure's order.", "The structure's stability wasn't tested in HSE06.", "The remaining notes are on the crystal's structure and ground state.", "In our tests on five chlorides and bromides, the gap in r²SCAN with a U was up to 1.5 eV too narrow. We have tested no fluoride, whose gap may be several eV too narrow.", "r²SCAN+U can choose the wrong magnetic order, or give one to a crystal that really has none."], "caution": "Some of these results are doubtful; see the notes after them.", "values": {"electronic_permittivity": 3.35, "refractive_index": 1.83, "principal_refractive_indices": [1.739, 1.772, 1.969], "birefringence": 0.23, "reflectance_below_the_gap": 0.086, "electronic_polarisability_Å3_per_formula_unit": 5.23, "electronic_permittivity_tensor": [[3.24, 0.08, 0.24], [0.08, 3.11, 0.24], [0.24, 0.24, 3.7]], "born_charges_e": [{"site": "V1", "mean": 3.65, "tensor": [[3.75, 0.03, -1.21], [-0.69, 3.4, -0.56], [-0.17, -0.55, 3.8]]}, {"site": "V2", "mean": 4.79, "tensor": [[4.48, -1.06, 0.49], [-0.05, 4.61, 0.33], [-0.75, 1.1, 5.28]]}, {"site": "V3", "mean": 4.47, "tensor": [[4.12, 0.21, 0.63], [-0.81, 4.61, 0.34], [-0.2, -0.3, 4.69]]}, {"site": "V4", "mean": 4.42, "tensor": [[4.36, -0.18, -0.17], [0.89, 4.08, 0.03], [0.83, 0.38, 4.84]]}, {"site": "V5", "mean": 4.13, "tensor": [[4.05, -0.45, -0.12], [0.63, 4.14, 0.62], [0.23, -0.29, 4.21]]}, {"site": "V6", "mean": 4.95, "tensor": [[4.19, 0.36, 0.37], [-0.7, 4.8, 0.37], [-0.23, 0.59, 5.85]]}, {"site": "O1", "mean": -1.92, "tensor": [[-1.74, -0.7, -1.12], [-0.92, -1.45, -1.02], [-1.73, -1.27, -2.57]]}, {"site": "O2", "mean": -1.76, "tensor": [[-1.72, 0.79, 0.89], [0.75, -1.37, -0.81], [1.52, -1.14, -2.2]]}, {"site": "O3", "mean": -1.38, "tensor": [[-1.59, -0.21, -0.7], [-0.45, -0.92, -0.34], [-1.02, -0.16, -1.61]]}, {"site": "O4", "mean": -1.56, "tensor": [[-0.7, 0.21, -0.18], [0.15, -2.08, 0.95], [-0.01, 1.62, -1.91]]}, {"site": "O5", "mean": -1.37, "tensor": [[-1.62, -0.28, -0.64], [-0.51, -0.91, -0.35], [-1.0, -0.33, -1.57]]}, {"site": "O6", "mean": -1.89, "tensor": [[-1.71, 0.77, 1.03], [1.09, -1.35, -0.92], [2.01, -1.14, -2.62]]}, {"site": "F1", "mean": -1.31, "tensor": [[-0.7, -0.41, 0.39], [-0.09, -2.03, 1.08], [-0.03, 0.84, -1.21]]}, {"site": "F2", "mean": -1.36, "tensor": [[-2.0, 0.71, 1.2], [0.44, -0.81, -0.3], [0.77, -0.38, -1.26]]}, {"site": "F3", "mean": -1.45, "tensor": [[-0.68, 0.47, -0.37], [0.17, -2.32, 1.1], [-0.02, 0.98, -1.36]]}, {"site": "F4", "mean": -1.49, "tensor": [[-1.84, -0.67, -1.08], [-0.62, -1.0, -0.51], [-1.18, -0.7, -1.62]]}, {"site": "F5", "mean": -1.37, "tensor": [[-1.55, 0.4, 0.75], [0.55, -1.0, -0.51], [1.02, -0.66, -1.57]]}, {"site": "F6", "mean": -1.39, "tensor": [[-0.53, -0.12, 0.06], [-0.1, -2.18, 1.21], [0.03, 1.32, -1.47]]}, {"site": "F7", "mean": -1.33, "tensor": [[-1.44, 0.54, 0.7], [1.01, -1.3, -1.03], [0.77, -0.64, -1.25]]}, {"site": "F8", "mean": -1.43, "tensor": [[-2.13, -0.66, -1.28], [-0.38, -0.79, -0.41], [-0.9, -0.56, -1.38]]}, {"site": "F9", "mean": -1.33, "tensor": [[-1.98, 0.72, 1.2], [0.53, -0.81, -0.4], [0.83, -0.34, -1.2]]}, {"site": "F10", "mean": -1.35, "tensor": [[-0.72, 0.44, -0.34], [0.21, -1.89, 1.09], [-0.05, 1.12, -1.44]]}, {"site": "F11", "mean": -1.3, "tensor": [[-0.69, -0.32, 0.32], [-0.1, -1.98, 0.99], [0.04, 0.93, -1.22]]}, {"site": "F12", "mean": -1.43, "tensor": [[-1.61, -0.59, -0.81], [-1.02, -1.46, -0.94], [-0.76, -0.42, -1.21]]}]}, "structure": {"cell": {"a": 5.136, "b": 5.128, "c": 13.11, "alpha": 90.09, "beta": 90.34, "gamma": 119.9}, "sites": [["V", "1a", 0, 0, 0], ["V", "1a", 0.0142, -0.0019, 0.4939], ["V", "1a", 0.3268, 0.7071, 0.3278], ["V", "1a", 0.3669, 0.6686, 0.8375], ["V", "1a", 0.628, 0.327, 0.1631], ["V", "1a", 0.7344, 0.3616, 0.6661], ["O", "1a", -0.0092, 0.5724, 0.7501], ["O", "1a", 0.0774, 0.7757, 0.4196], ["O", "1a", 0.3488, 0.2581, 0.0862], ["O", "1a", 0.411, -0.0044, 0.2524], ["O", "1a", 0.6521, 0.7494, 0.914], ["O", "1a", 0.9156, 0.2686, 0.5856], ["F", "1a", 0.0665, 0.3317, 0.9157], ["F", "1a", 0.2543, 0.9297, 0.9134], ["F", "1a", 0.2509, 0.3582, 0.4174], ["F", "1a", 0.3376, 0.106, 0.5858], ["F", "1a", 0.4108, 0.4056, 0.7472], ["F", "1a", 0.5805, -0.0019, 0.7422], ["F", "1a", 0.5965, 0.5976, 0.2565], ["F", "1a", 0.6553, 0.9356, 0.4223], ["F", "1a", 0.7469, 0.0758, 0.0867], ["F", "1a", 0.7469, 0.6807, 0.5886], ["F", "1a", 0.9349, 0.6725, 0.0865], ["F", "1a", 0.9933, 0.4112, 0.2503]], "relaxed_in": "r²SCAN+U (U = 1 eV on V)", "starting_structure": "a calculated one from the Materials Project"}, "ground_state": {"method": "r²SCAN+U", "program": "dft", "energy_above_hull_meV_per_atom": 26, "magnetic_order": "ferromagnetic", "kind_of_order_is_decided_in_this_method": false}, "notes_on_the_results": {"notes": ["Where the gap without exact exchange is narrow or closed, as it is here, HSE06's electronic permittivity can be far off.", "The remaining notes are on the crystal's structure and ground state.", "The crystal lies 26 meV per atom above another structure of this formula, one from our own calculations in space group Cc.", "The magnetic order is undecided, since the lowest states are too close to rank with confidence."]}, "run_times": {"this_property": ["HSE06 single point (24 atoms, 40 k-points, spin-polarised): 33 min on 16 vCPUs (Intel Xeon).", "HSE06 DFPT permittivity and Born charges with their ground state (24 atoms, 40 k-points, further k-points of its own for the field's response, spin-polarised): 16 min on 32 vCPUs (Intel Xeon).", "Together these used 17 vCPU-hours."]}}